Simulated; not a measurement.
{"formula": "Be2GeSiP4", "space_group": "I-4", "property": "dielectric response", "method": {"name": "r²SCAN perturbation theory, at 0 K", "program": "dft", "known_error": "In our tests against measurements, in r²SCAN, electronic permittivities of main-group and closed-shell compounds were typically 4% too high (65 crystals), and static ones under 20 were 4% off (85, mostly measured at room temperature)."}, "notes": ["In our tests on crystals that have gaps under 1.5 eV and no Pb or Bi, the electronic permittivity was up to 40% off.", "The indices and the reflectance, at normal incidence, hold well below the gap and above the vibrations, and the polarisability is by Clausius and Mossotti's relation. A single permittivity is a mean over directions, and the single index and the reflectance follow from the mean electronic permittivity. The principal indices are listed lowest first, and the birefringence is their spread.", "Tensors have x along a and y in the plane of a and b, and a Born tensor is that of the atom at its site's listed position, with a row for each direction of the field. An element's sites are numbered in the structure's order.", "The listed frequencies are harmonic, at Γ and transverse, with each degenerate set given once. Stability away from Γ wasn't calculated.", "The static permittivity is for a cell that keeps its shape, so it leaves out any part from a piezoelectric strain."], "structure": {"cell": {"a": 5.151, "c": 10.295}, "sites": [["Be", "2a", 0, 0, 0], ["Be", "2c", 0, 0.5, 0.25], ["Ge", "2b", 0, 0, 0.5], ["Si", "2d", 0, 0.5, 0.75], ["P", "8g", 0.2306, 0.2437, 0.1274]], "relaxed_in": "r²SCAN", "starting_structure": "a calculated one from the Open Quantum Materials Database"}, "values": {"static_permittivity": 10.3, "electronic_permittivity": 9.15, "ionic_permittivity": 1.18, "refractive_index": 3.02, "principal_refractive_indices": [3.022, 3.022, 3.029], "birefringence": 0.006, "reflectance_below_the_gap": 0.253, "electronic_polarisability_Å3_per_formula_unit": 23.8, "static_permittivity_tensor": [[10.2, 0, 0], [0, 10.2, 0], [0, 0, 10.6]], "electronic_permittivity_tensor": [[9.13, 0, 0], [0, 9.13, 0], [0, 0, 9.17]], "born_charges_e": [{"site": "Be1", "mean": 1.04, "tensor": [[0.99, 0.19, 0], [-0.19, 0.99, 0], [0, 0, 1.13]]}, {"site": "Be2", "mean": 1.07, "tensor": [[1.13, -0.22, 0], [0.22, 1.13, 0], [0, 0, 0.95]]}, {"site": "Ge", "mean": 1.99, "tensor": [[1.93, -0.2, 0], [0.2, 1.93, 0], [0, 0, 2.13]]}, {"site": "Si", "mean": 1.99, "tensor": [[1.93, 0.4, 0], [-0.4, 1.93, 0], [0, 0, 2.11]]}, {"site": "P", "mean": -1.52, "tensor": [[-1.4, 0.03, -0.06], [0.12, -1.59, -0.07], [-0.17, -0.22, -1.58]]}], "infrared_active_frequencies_cm-1": [169, 203, 244, 256, 370, 396, 473, 477, 534, 579, 588, 601], "permittivity_that_each_adds": [0.04, 0.13, 0.08, 0.06, 0.08, 0.02, 0.09, 0.07, 0.08, 0.35, 0.06, 0.13], "other_optical_frequencies_cm-1": [332, 342, 391], "highest_polar_longitudinal_frequency_cm-1": 617}, "ground_state": {"method": "r²SCAN", "program": "dft", "energy_above_hull_meV_per_atom": 0, "magnetic_order": "none"}, "notes_on_the_results": {"notes": ["Of the 1.18 that the ions add to the mean permittivity, 0.35 comes from the vibration at 579 cm⁻¹ (kinetic energy 77% Be and 21% P), 0.13 from that at 601 cm⁻¹ (80% Be and 19% P) and 0.13 from that at 203 cm⁻¹ (48% Ge, 38% P and 11% Be). The polar vibrations' mean frequency, weighted by what each adds and taken over inverse squares, is 366 cm⁻¹. That leaves out those under 203 cm⁻¹, which together add only 0.04.", "The lowest optical vibration's kinetic energy is 44% P, 35% Ge and 16% Si, and the highest one's 80% Be and 19% P.", "The remaining notes are on the crystal's structure and ground state.", "At its size, the gap in r²SCAN is typically 20 to 40% too narrow, by our tests, and can be under half the real one."]}, "run_times": {"this_property": ["r²SCAN DFPT Γ-point phonons, permittivity and Born charges with their ground state (8 atoms, 128 k-points, 128-point k-mesh for the field's response in a reduced basis): 1.8 min on 16 vCPUs (AMD EPYC)."]}}